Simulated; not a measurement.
{"formula": "Zr3MnCo7Ir", "space_group": "R3m", "property": "Bader charges", "method": {"name": "r²SCAN, with Bader's analysis of the density", "program": "our DFT code", "known_error": "In our tests on over 100 crystals, our DFT code's and VASP's mean charges of an element differed by 0.01 e in the median, and by about 0.3 e at most, in perchlorates, where our DFT code's match a calculation with all the electrons."}, "notes": ["Sites are numbered by element in the order of the structure's list, and are given only where an element's atoms differ by 0.05 e or more.", "A Bader charge is not an oxidation state: in a salt it's usually smaller, and in an alloy it also counts how the atoms share the space.", "Our own script averages the atoms' charges, and gives any maximum of the density on a bond between two like atoms of a non-metal or metalloid to those atoms.", "Electrons between the atoms, as in an electride, count as an atom's unless the density has a maximum there.", "The values leave out spin–orbit coupling.", "The remaining notes are on the crystal's structure and ground state.", "r²SCAN puts the magnetic metals Cr, Fe and Co too low in energy beside many of their compounds, so one that has been made can seem unstable, most of all where that element is among its competing phases.", "r²SCAN can give a metal moments that are too large, or that the real one lacks, and can choose the wrong order."], "values": {"mean_charges_e": {"Zr": 1.5, "Mn": 0.57, "Co": -0.51, "Ir": -1.51}, "charges_of_unlike_sites_e": {"Zr1": 1.61, "Zr2": 1.43, "Zr3": 1.46, "Co1": -0.66, "Co2": -0.47, "Co3": -0.5}, "mean_basin_volumes_Å3": {"Zr": 13.4, "Mn": 12.6, "Co": 13.4, "Ir": 20.3}}, "structure": {"cell": {"a": 4.865, "c": 24.43}, "sites": [["Zr", "3a", 0, 0, 0], ["Zr", "3a", 0, 0, 0.1276], ["Zr", "3a", 0, 0, 0.5098], ["Mn", "3a", 0, 0, 0.6297], ["Co", "3a", 0, 0, 0.8171], ["Co", "9b", 0.1652, 0.8348, 0.8987], ["Co", "9b", 0.1682, 0.8318, 0.4025], ["Ir", "3a", 0, 0, 0.3171]], "relaxed_in": "r²SCAN", "starting_structure": "a calculated one, made by putting other elements into a structure from the Materials Project or the Crystallography Open Database and relaxing it with the learned potential PET-OMat"}, "ground_state": {"method": "r²SCAN", "program": "our DFT code", "energy_above_hull_meV_per_atom": 52, "magnetic_order": "ferromagnetic"}, "run_times": {"this_property": ["Our DFT code, r²SCAN single point with Bader charges (12 atoms, 578 k-points, spin-polarised): 75 s on 16 vCPUs (AMD EPYC)."]}}